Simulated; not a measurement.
{"material": "amorphous Nb₆₇La₃₃ oxide", "nominal_atomic_percent": {"La": 10.41, "Nb": 21.14, "O": 68.45}, "how_its_cells_were_made": "The learned potential PET-MAD-S 1.6 cooled 6 melts of about 102 atoms (starting temperature 3300 to 4100 K) at 74 to 89 K/ps, with its pressure corrected to DFT's, to 45% of their starting temperature, and then to 300 K in a few ps. VASP, in r²SCAN+rVV10 without spin, then relaxed each glass's atoms and volume at 0 K. Springs kept the hot anions from pairing. So fast a quench leaves more disorder than a real glass has, and the composition may really crystallise or unmix.", "cell": "Number 3 of 6. One cell's values scatter about the glass's.", "atoms_in_the_cell": {"La": 11, "Nb": 21, "O": 69}, "structure": {"method": "A learned potential's quench, last relaxed in r²SCAN+rVV10 by our DFT code.", "cubic_cell_side_angstrom": 11.339, "positions_angstrom": {"La": [[11.21, 0.18, 1.72], [6.64, 6.57, 11.07], [6.38, 4.16, 2.73], [3.37, 9.35, 7.17], [5.86, 10.4, 9.65], [0.73, 5.71, 7.92], [3.67, 6.36, 5.07], [6.84, 0.44, 2.01], [9.64, 6.87, 2.23], [0.71, 3.88, 1.72], [2.15, 1.67, 6.83]], "Nb": [[8.57, 1.56, 7.48], [5.55, 3.3, 7.02], [7.04, 2.72, 10.7], [3.31, 6.65, 1.67], [1.09, 8.99, 10.7], [4.18, 9.55, 1.35], [0.58, 4.64, 4.86], [3.31, 1.24, 3.06], [8.75, 9.78, 4.85], [3.51, 6.78, 9.37], [6.79, 7.89, 7.21], [2.68, 0.49, 10.11], [4.18, 3.79, 9.83], [0.98, 9.55, 4.63], [9.76, 4.96, 10.18], [8.55, 4.77, 6.12], [10.66, 1.65, 9.92], [6.02, 11.28, 6.01], [9.3, 1.69, 4.34], [11.32, 9.8, 7.72], [9.21, 9.56, 10.96]], "O": [[7.71, 2.1, 3.59], [4.26, 5.49, 2.8], [8.66, 2.1, 9.52], [8.12, 10.15, 9.65], [5.45, 3.89, 11.33], [10.16, 0.63, 7.98], [10.11, 6.36, 9.13], [10.67, 9.18, 9.45], [5.83, 9.16, 0.68], [8.17, 9.02, 6.51], [1.11, 1.4, 9.22], [4.21, 6.54, 0.05], [5.31, 4.68, 5.89], [0.02, 8.51, 3.54], [2.87, 1.85, 4.69], [6.83, 10.52, 4.46], [0.89, 3.55, 6.43], [8.56, 8.39, 3.77], [1.6, 9.99, 9.01], [8.02, 4.8, 4.43], [4.11, 8.52, 9.36], [11.05, 8.98, 0.64], [5.21, 7.63, 6.27], [3.77, 3.23, 7.81], [2.01, 1.74, 1.87], [6.44, 0.98, 11.0], [10.27, 5.36, 6.22], [7.63, 2.77, 1.09], [1.6, 6.1, 1.63], [0.47, 8.18, 7.24], [5.82, 9.86, 7.3], [6.89, 0.78, 7.8], [4.89, 2.13, 2.62], [2.61, 8.6, 0.63], [1.4, 6.12, 5.56], [5.0, 5.56, 9.15], [10.36, 0.04, 10.69], [8.68, 10.59, 1.11], [1.38, 10.7, 6.55], [10.53, 9.91, 5.75], [3.93, 8.14, 2.73], [6.69, 7.95, 9.01], [10.74, 5.04, 3.4], [9.47, 11.22, 3.61], [7.9, 4.63, 10.24], [2.6, 4.85, 9.75], [2.5, 8.57, 5.09], [8.45, 0.47, 5.87], [9.49, 2.73, 5.99], [4.42, 10.92, 2.6], [8.64, 7.83, 0.1], [3.68, 0.21, 8.56], [2.97, 6.76, 7.59], [10.42, 5.28, 0.53], [3.31, 2.21, 10.56], [1.93, 4.15, 3.77], [4.27, 11.08, 5.66], [5.84, 2.97, 9.05], [1.54, 10.9, 3.46], [1.59, 7.31, 9.92], [7.66, 6.22, 6.95], [5.65, 1.91, 5.81], [3.99, 10.87, 11.2], [1.48, 10.86, 0.01], [10.96, 2.3, 0.29], [10.82, 3.73, 9.25], [7.57, 3.43, 7.27], [7.47, 5.87, 1.74], [10.73, 2.21, 3.3]]}}, "density": {"method": "The volume that VASP's r²SCAN+rVV10 gave after the learned potential's quench.", "known_error": "It was 4% from the measured density (root mean square) in 45 oxide glasses and dense films.", "g_per_cm3": 5.22}, "thermal_conductivity": {"method": "Calculated by the harmonic theory of Allen and Feldman, in r²SCAN+rVV10 without spin, by our plane-wave PAW DFT code. That relaxed the cell's atoms again at its volume, to 0.003 eV/Å, and found its force constants by perturbation theory, at 500 eV and Γ. They were interpolated to 4×4×4 wavevectors, with the long-ranged forces of the Born charges. A mode's diffusivity sums its couplings to the others by the heat flux, and we gave that sum's delta function a Gaussian's standard deviation of 0.99 meV, which is four spacings of the lower half of the modes. The modes have Bose–Einstein statistics, and the structure is frozen at every temperature. Anharmonicity, the long free paths of sound waves, any electrons' heat and a film's interfaces are left out.", "known_error": "It usually reads low, and it failed its check on films. For about 55 bulk oxide glasses at room temperature, it gave a median 0.8 of the measured value, and 0.65 to 1.1 for eight in ten. About a quarter of those were measured as diffusivities, which we multiplied by our own heat capacities. For 19 oxide and nitride films the median was 0.8 too, but that range was 0.5 to 1.6, and it predicted the changes between one laboratory's films no better than assuming none. In–Zn and In–Ga–Zn oxides read 0.45 to 0.75, and no oxide of Hf or Zr could be checked. Other temperatures are nearly unchecked, and the cold values can be much lower still, as Si₃N₄'s was at 100 K.", "at_300_k_w_per_m_k": 0.703, "along_x_y_and_z_at_300_k_w_per_m_k": [0.721, 0.759, 0.629], "by_temperature_w_per_m_k": {"100 K": 0.388, "150 K": 0.511, "200 K": 0.597, "250 K": 0.659, "300 K": 0.703, "400 K": 0.76, "500 K": 0.793, "600 K": 0.813}}, "dielectric_response": {"method": "Perturbation theory in r²SCAN+rVV10 by our DFT code, on a shifted 2×2×2 mesh, with the ions' part from the harmonic modes at Γ. One soft mode can dominate that part in a cell.", "known_error": "These weren't themselves checked against measurements. In 356 oxide cells both constants were a median 2% above those of a method in VASP, whose static constant erred by about 25% against measured oxides. That one was 1.6 to 1.8 times too high for five of nine films with much La or Zr, and only 0.4 to 0.6 of the four highest measured constants, those of Nb₂O₅, SrTa₂O₆, LaLuO₃ and a bismuth borate.", "electronic_dielectric_constant": 4.36, "static_dielectric_constant": 21.9, "mean_born_charges_e": {"La": 4.59, "Nb": 5.44, "O": -2.39}}, "run_times": ["r²SCAN+rVV10 relaxation, perturbation theory with a field and Allen–Feldman sums in our DFT code (101 atoms): 682 s on 16 vCPUs (AMD EPYC)."]}